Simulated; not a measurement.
{"formula": "MgNbRuIn", "space_group": "F-43m", "property": "relaxed structure and formation energy", "method": {"name": "r²SCAN", "program": "dft", "known_error": "On alloys and other crystals with few anions or none in our tests, it missed measured formation enthalpies by 0.05 eV per atom and volumes by 1.5% on average. Its competing phases and elements may have used any of our builds. Put on one zero, their energies agreed within 0.13 meV per atom in nine of ten, but about one magnetic run in fifty ended in another state."}, "notes": ["A learned potential took the relaxation's first steps, and DFT finished it. No distortion of lower symmetry was looked for, except any that an order of spins or orbitals brings, so the crystal may be unstable against one.", "The hull is built from a list of measured and predicted phases of these elements, in the same method. Most of those were relaxed by a learned potential and then loosely by DFT, which in a few left the potential's cell as it was.", "In our tests the cohesive energies of 22 transition metals missed by 0.4 eV per atom on average, and a compound carries its elements' errors in proportion.", "Our list of phases has no other structure of this formula, so none was compared.", "In an intermetallic compound, boride, carbide or silicide of a transition metal, the gap in r²SCAN can be too wide as well as too narrow."], "values": {"formation_energy_eV_per_atom": -0.179, "energy_above_hull_meV_per_atom": 70, "cohesive_energy_eV_per_atom": 4.39, "band_gap_eV": 0.72, "gap_is_direct": false, "least_direct_gap_eV": 1.21, "density_g_per_cm3": 8.21, "volume_Å3_per_atom": 16.85, "magnetic_order": "none", "dimensions_of_bonding": 3, "is_polar": false, "nearest_neighbours_Å": {"Mg–In": 2.8, "Mg–Nb": 2.8, "Nb–Ru": 2.8}, "neighbours": {"Mg": "4 Nb at 2.80 Å, 4 In at 2.80 Å and 6 Ru at 3.23 Å", "Nb": "4 Mg at 2.80 Å, 4 Ru at 2.80 Å and 6 In at 3.23 Å", "Ru": "4 Nb at 2.80 Å, 4 In at 2.80 Å and 6 Mg at 3.23 Å", "In": "4 Mg at 2.80 Å, 4 Ru at 2.80 Å and 6 Nb at 3.23 Å"}, "lowest_mixture_of_other_formulas": [{"formula": "Ru2NbIn", "space_group": "Fm-3m", "share_of_atoms": 0.4, "formation_energy_eV_per_atom": -0.368, "structure_is_from": "the Materials Project"}, {"formula": "Mg2In", "space_group": "P-62m", "share_of_atoms": 0.3, "formation_energy_eV_per_atom": -0.13, "structure_is_from": "the Materials Project"}, {"formula": "Nb3Ru", "space_group": "P4/mmm", "share_of_atoms": 0.2, "formation_energy_eV_per_atom": -0.247, "structure_is_from": "OQMD"}, {"formula": "MgIn", "space_group": "P4/mmm", "share_of_atoms": 0.1, "formation_energy_eV_per_atom": -0.136, "structure_is_from": "the Materials Project"}], "energy_above_that_mixture_meV_per_atom": 70}, "structure": {"cell": {"a": 6.46}, "sites": [["Mg", "4a", 0, 0, 0], ["Nb", "4c", 0.25, 0.25, 0.25], ["Ru", "4b", 0.5, 0.5, 0.5], ["In", "4d", 0.75, 0.75, 0.75]], "relaxed_in": "r²SCAN", "before_relaxation": {"source": "a calculated one from the Open Quantum Materials Database", "space_group": "F-43m", "cell": {"a": 6.497}, "sites": [["Mg", "4a", 0, 0, 0], ["Nb", "4c", 0.25, 0.25, 0.25], ["Ru", "4b", 0.5, 0.5, 0.5], ["In", "4d", 0.75, 0.75, 0.75]]}}, "notes_on_the_results": {"notes": ["The formation energy is relative to hcp Mg, bcc Nb, hcp Ru and tetragonal In.", "No moments survive from a start with parallel spins.", "The band gap is indirect, from L to X. The least direct gap lies at L."]}, "run_times": {"relaxation_and_ground_state": ["The learned potential PET-MAD, first guess at the structure, which DFT may not use (4 atoms): 14 s on 4 vCPUs (AMD EPYC).", "r²SCAN single point, 2 runs (4 atoms): 6 s (5×5×5 k-mesh, spin-polarised) and 6 s (8×8×8 k-mesh) on 4 vCPUs (AMD EPYC).", "r²SCAN relaxation (4 atoms, 5×5×5 k-mesh, 4 steps): 6 s on 4 vCPUs (AMD EPYC).", "r²SCAN single point with band energies, 2 runs (4 atoms, 7×7×7 k-mesh): 6 s (bands at 6 k-points) and 8 s (bands at 72 k-points) on 4 vCPUs (AMD EPYC).", "Together these used 3.1 vCPU-minutes."]}}